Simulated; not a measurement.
{"formula": "V4Ir5Zn", "space_group": "P4/mmm", "property": "electric field gradients and quadrupole couplings", "method": {"name": "r²SCAN", "program": "dft", "known_error": "These runs use the DFT code's usual PAW data, as the ground state did."}, "notes": ["The gradients are for atoms at rest. Vzz is the tensor's principal value of largest size. A coupling is the size of eQVzz/h, for the isotope's tabulated quadrupole moment Q (Stone, IAEA, INDC(NDS)-0833, 2021). A site's number counts its element's sites in the structure's order.", "Spin–orbit coupling is left out, which can move the gradients at and beside Ir. In our tests it moved some heavy elements' by next to nothing, and Bi's in Bi₂Se₃ by over half.", "The remaining notes are on the crystal's structure and ground state.", "r²SCAN can give a metal moments that are too large, or that the real one lacks, and can choose the wrong order."], "caution": "Some of these results are doubtful; see the notes after them.", "structure": {"cell": {"a": 2.785, "c": 17.723}, "sites": [["V", "2g", 0, 0, 0.101], ["V", "2g", 0, 0, 0.3045], ["Ir", "1c", 0.5, 0.5, 0], ["Ir", "2h", 0.5, 0.5, 0.2007], ["Ir", "2h", 0.5, 0.5, 0.3978], ["Zn", "1b", 0, 0, 0.5]], "relaxed_in": "r²SCAN", "starting_structure": "a calculated one from the Alexandria database"}, "values": {"sites": {"V1": {"Vzz_1e21_V_per_m2": 1.02, "asymmetry": 0.54, "isotope": "51V", "quadrupole_coupling_size_MHz": 1.28, "highest_NQR_line_MHz": 0.267}, "V2": {"Vzz_1e21_V_per_m2": -0.91, "asymmetry": 0.73, "isotope": "51V", "quadrupole_coupling_size_MHz": 1.15, "highest_NQR_line_MHz": 0.232}, "Ir1": {"Vzz_1e21_V_per_m2": 7.45, "asymmetry": 0.05, "Vzz_axis": "along c", "isotope": "191Ir", "quadrupole_coupling_size_MHz": 147, "highest_NQR_line_MHz": 73.5}, "Ir2": {"Vzz_1e21_V_per_m2": 12.8, "asymmetry": 0.03, "Vzz_axis": "along c", "isotope": "191Ir", "quadrupole_coupling_size_MHz": 253, "highest_NQR_line_MHz": 127}, "Ir3": {"Vzz_1e21_V_per_m2": 19.5, "asymmetry": 0.05, "Vzz_axis": "along c", "isotope": "191Ir", "quadrupole_coupling_size_MHz": 385, "highest_NQR_line_MHz": 193}, "Zn": {"Vzz_1e21_V_per_m2": null}}}, "ground_state": {"method": "r²SCAN", "program": "dft", "energy_above_hull_meV_per_atom": 30, "magnetic_order": "antiferromagnetic", "kind_of_order_is_decided_in_this_method": false}, "notes_on_the_results": {"notes": ["In 10²¹ V/m², Vzz comes out as −0.26 (asymmetry 0.28) at Zn. That isn't given as a value, since it changes much with the k-points.", "At Ir1, a coarser mesh of k-points changes the gradient by 9%.", "By Löwdin's projections in the DFT code, Ir1's d orbitals hold 7.95 electrons, and dxy + dx²−y² − (dxz + dyz)/2 − dz² is −0.05, with z along the axis of Vzz; Ir2's d orbitals hold 7.96 electrons, and dxy + dx²−y² − (dxz + dyz)/2 − dz² is −0.07, with z along the axis of Vzz; Ir3's d orbitals hold 8.12 electrons, and dxy + dx²−y² − (dxz + dyz)/2 − dz² is −0.08, with z along the axis of Vzz. These counts move charge from anions to cations, so they compare only between sites with like neighbours, and to about 0.03 electron. A positive imbalance makes Vzz more positive, but uneven p orbitals, which aren't counted, often outweigh it.", "The gradient at Ir1, Ir2 and Ir3 is less sure than the known error says.", "At V1 and V2, a coarser mesh of k-points may change the gradient by up to a quarter, or by 0.04 × 10²¹ V/m² where it is small.", "The gradients are those of the magnetic state, whose order, uneven filling of the orbitals or slight distortion can give a site a gradient or an asymmetry that the structure's symmetry forbids. Where it makes a site's atoms differ, the largest is given. Vzz runs from +5.69 to +7.45 at Ir1, from +10.1 to +12.8 at Ir2 and from +17.1 to +19.5 at Ir3. An NQR line leaves out the hyperfine field of that order, which would split it.", "The remaining notes are on the crystal's structure and ground state.", "The magnetic order is undecided, since the lowest states are too close to rank with confidence.", "In its magnetic order, a distortion shifts atoms by up to 0.03 Å, which is averaged out in the structure that is given."]}, "run_times": {"this_property": ["r²SCAN single point with electric field gradients (40 atoms, 216 k-points, spin-polarised): 5.1 min on 16 vCPUs (Intel Xeon).", "r²SCAN single point with electric field gradients on a coarser k-mesh as a check (40 atoms, 96 k-points, spin-polarised): 4.5 min on 16 vCPUs (Intel Xeon).", "r²SCAN single point (40 atoms, 256 k-points, spin-polarised): 10 min on 16 vCPUs (AMD EPYC).", "Together these used 5.2 vCPU-hours."]}}